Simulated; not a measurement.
{"formula": "SiBCNH3Cl5", "space_group": "P2_1/m", "property": "orbital make-up of the electronic states", "method": {"name": "r²SCAN+rVV10, with Löwdin's projections of the states", "program": "our DFT code", "known_error": "In our tests on 61 crystals, our DFT code and VASP agreed within 0.05 eV on a centre and 1 point on a share nine times in ten, but another choice of orbitals often changes a share by 10 to 60% of itself, and typically moves a centre by 0.1 eV, or by 0.3 for an early metal's d and 0.7 for a metal's p."}, "notes": ["Our DFT code projects the states on free atoms' orbitals, made orthogonal by Löwdin's method, and our own script averages over energy, so counts and shares are approximate.", "A shell's centre is the mean energy of the middle 80% of its filled states, over all its element's atoms, and its marks are the means around their 10% and 90% points. Its count includes its share of the bonds, so a formally empty shell has one too.", "Energies are from the valence-band top, and states are counted down to −12 eV. A shell may have gaps between its marks, so its centre is a mean and needn't be a level. Weight in a distant band can pull a mark far out, and the centre too.", "The shares of the highest filled and the lowest empty state are means over any states that are degenerate with them. Those within 0.3 eV can differ, since a flatter band nearby can outweigh that state.", "The rest of the states lies in shells that aren't named, such as most elements' outer s, or in no orbital, as between the atoms.", "The remaining notes are on the crystal's structure and ground state.", "In a crystal of molecules, the gap in r²SCAN+rVV10 was typically 35 to 45% narrower than by G₀W₀ in our tests."], "caution": "Some of these results are doubtful; see the notes after them.", "values": {"filled_shells": {"Si 3p": {"electrons_per_atom": 1.2, "centre_eV": -4.21, "lower_mark_eV": -6.0, "upper_mark_eV": -2.5}, "B 2p": {"electrons_per_atom": 1.4, "centre_eV": -3.87, "lower_mark_eV": -6.4, "upper_mark_eV": -1.7}, "C 2p": {"electrons_per_atom": 3.1, "centre_eV": -3.97, "lower_mark_eV": -6.1, "upper_mark_eV": -1.8}, "N 2p": {"electrons_per_atom": 4.2, "centre_eV": -4.05, "lower_mark_eV": -8.9, "upper_mark_eV": -0.2}, "H 1s": {"electrons_per_atom": 0.8, "centre_eV": -5.03, "lower_mark_eV": -10.9, "upper_mark_eV": -1.2}, "Cl 3p": {"electrons_per_atom": 5.3, "centre_eV": -2.27, "lower_mark_eV": -4.9, "upper_mark_eV": -0.9}}, "shares_within_0.3_eV_of_the_valence_band_top_percent": {"N 2p": 49, "Cl 3p": 30, "H 1s": 9, "C 2p": 6, "B 2p": 3, "Si 3p": 1, "the rest": 1}, "shares_within_0.3_eV_of_the_conduction_band_bottom_percent": {"B 2p": 56, "Cl 3p": 14, "Si 3p": 10, "N 2p": 7, "H 1s": 2, "the rest": 12}, "shares_of_the_highest_filled_state_percent": {"N 2p": 51, "Cl 3p": 29, "H 1s": 10, "C 2p": 6, "B 2p": 3, "the rest": 1}, "shares_of_the_lowest_empty_state_percent": {"B 2p": 57, "Cl 3p": 12, "Si 3p": 11, "N 2p": 6, "H 1s": 2, "C 2p": 1, "the rest": 11}}, "structure": {"cell": {"a": 7.065, "b": 6.736, "c": 8.899, "beta": 94.73}, "sites": [["Si", "2e", 0.2201, 0.25, 0.1524], ["B", "2e", 0.0976, 0.25, 0.4361], ["C", "2e", 0.8428, 0.25, 0.2276], ["N", "2e", 0.048, 0.25, 0.2794], ["H", "2e", 0.8229, 0.25, 0.1052], ["H", "4f", 0.2248, 0.6183, 0.7301], ["Cl", "2e", 0.0999, 0.25, 0.9364], ["Cl", "2e", 0.3352, 0.25, 0.514], ["Cl", "2e", 0.919, 0.25, 0.5643], ["Cl", "4f", 0.3865, 0.0044, 0.1755]], "relaxed_in": "r²SCAN+rVV10", "starting_structure": "a measured one from the Crystallography Open Database"}, "ground_state": {"method": "r²SCAN+rVV10", "program": "our DFT code", "energy_above_hull_meV_per_atom": 112, "magnetic_order": "none"}, "notes_on_the_results": {"notes": ["What a shell has below the lowest energy that is counted, as in the 2s bands of N, O and F, is left out, so its count can be short. That limit may run through a band here, so the marks and centres of H 1s may depend on it."]}, "run_times": {"this_property": ["Our DFT code, r²SCAN+rVV10 single point with density of states (24 atoms, 48 k-points, 504-point k-mesh for the density of states): 34 s on 16 vCPUs (AMD EPYC)."]}}